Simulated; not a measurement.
{"formula": "Pb3TiO6", "space_group": "Cmc2_1", "property": "piezoelectric response", "method": {"name": "r²SCAN, from the Berry phases and stresses of strained cells, the Born charges and the vibrations at Γ, at 0 K", "program": "dft", "known_error": "In our tests of r²SCAN on three crystals like wurtzite, d₃₃ was 2 to 20% from the measured one, and a soft crystal's coefficients, or those whose electrons' and atoms' parts largely cancel, can be much further off."}, "notes": ["The values leave out spin–orbit coupling.", "The remaining notes are on the crystal's structure and ground state.", "The gap in r²SCAN is typically 20 to 30% too narrow, by our tests."], "structure": {"cell": {"a": 9.422, "b": 12.106, "c": 5.428}, "sites": [["Pb", "4a", 0, 0.092, 0], ["Pb", "8b", 0.1904, 0.3976, 0.0466], ["Ti", "4a", 0, 0.2729, 0.5668], ["O", "4a", 0, 0.234, 0.2396], ["O", "4a", 0, 0.4166, 0.5878], ["O", "8b", 0.1464, 0.0172, 0.2752], ["O", "8b", 0.1466, 0.2148, 0.7567]], "relaxed_in": "r²SCAN", "starting_structure": "a calculated one from the Alexandria database"}, "values": {"largest_longitudinal_e_C_per_m2": null, "largest_longitudinal_d_pC_per_N": null, "largest_shear_d_pC_per_N": null, "size_of_hydrostatic_d_pC_per_N": null, "largest_longitudinal_g_mV_m_per_N": null, "largest_thickness_coupling_k2_percent": null, "largest_shear_thickness_coupling_k2_percent": null, "largest_clamped_film_e31f_C_per_m2": null, "largest_harvesting_figure_GPa": null, "e_C_per_m2": null, "d_pC_per_N": null}, "ground_state": {"method": "r²SCAN", "program": "dft", "energy_above_hull_meV_per_atom": 105, "magnetic_order": "none"}, "notes_on_the_results": {"notes": ["No reliable coefficients were found. A vibration at Γ is imaginary, at 76i cm⁻¹, so in r²SCAN the crystal would distort, unless zero-point motion or heat holds it. The response to a strain is given only at a minimum. That vibration's kinetic energy is 92% O. Moving the atoms along the vibration at 76i cm⁻¹ would lower the space group to Cc."]}, "run_times": {"this_property": ["r²SCAN DFPT Γ-point phonons, permittivity and Born charges with their ground state (20 atoms, 54 k-points, further k-points of its own for the field's response): 2.1 min on 16 vCPUs (AMD EPYC)."]}}